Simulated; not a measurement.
{"formula": "TaNbWMo", "space_group": "F-43m", "property": "relaxed structure and formation energy", "method": {"name": "r²SCAN", "program": "dft", "known_error": "On alloys and other crystals with few anions or none in our tests, it missed measured formation enthalpies by 0.05 eV per atom and volumes by 1.5% on average. Its competing phases and elements may have used any of our builds. Put on one zero, their energies agreed within 0.13 meV per atom in nine of ten, but about one magnetic run in fifty ended in another state."}, "notes": ["A learned potential took the relaxation's first steps, and DFT finished it. No distortion of lower symmetry was looked for, except any that an order of spins or orbitals brings, so the crystal may be unstable against one.", "The values with spin–orbit coupling rest on a further run, with no atom moved. All the others leave it out.", "The hull is built from a list of measured and predicted phases of these elements, in the same method. Most of those were relaxed by a learned potential and then loosely by DFT, which in a few left the potential's cell as it was.", "In our tests the cohesive energies of 22 transition metals missed by 0.4 eV per atom on average, and a compound carries its elements' errors in proportion.", "The states at the Fermi level are averaged over about 0.1 eV.", "The formation energy is relative to bcc Ta, bcc Nb, bcc W and bcc Mo.", "Our list of phases has no other structure of this formula, so none was compared."], "structure": {"cell": {"a": 6.444}, "sites": [["Ta", "4a", 0, 0, 0], ["Nb", "4b", 0.5, 0.5, 0.5], ["W", "4c", 0.25, 0.25, 0.25], ["Mo", "4d", 0.75, 0.75, 0.75]], "relaxed_in": "r²SCAN", "before_relaxation": {"source": "a calculated one from the Alexandria database", "space_group": "F-43m", "cell": {"a": 6.478}, "sites": [["Ta", "4a", 0, 0, 0], ["Nb", "4b", 0.5, 0.5, 0.5], ["W", "4c", 0.25, 0.25, 0.25], ["Mo", "4d", 0.75, 0.75, 0.75]]}}, "values": {"formation_energy_eV_per_atom": -0.113, "energy_above_hull_meV_per_atom": 19, "cohesive_energy_eV_per_atom": 7.11, "band_gap_eV": 0.0, "states_at_fermi_level_per_eV_per_atom": 0.59, "unenhanced_sommerfeld_coefficient_mJ_per_K2_per_mol_of_atoms": 1.4, "density_g_per_cm3": 13.74, "volume_Å3_per_atom": 16.73, "magnetic_order": "none", "formation_energy_with_spin_orbit_eV_per_atom": -0.109, "band_gap_with_spin_orbit_eV": 0.0, "states_at_fermi_level_with_spin_orbit_per_eV_per_atom": 0.6, "dimensions_of_bonding": 3, "is_polar": false, "nearest_neighbours_Å": {"Nb–W": 2.79, "Ta–Mo": 2.79}, "neighbours": {"Ta": "4 Mo at 2.79 Å, 4 W at 2.79 Å and 6 Nb at 3.22 Å", "Nb": "4 W at 2.79 Å, 4 Mo at 2.79 Å and 6 Ta at 3.22 Å", "W": "4 Nb at 2.79 Å, 4 Ta at 2.79 Å and 6 Mo at 3.22 Å", "Mo": "4 Ta at 2.79 Å, 4 Nb at 2.79 Å and 6 W at 3.22 Å"}, "lowest_mixture_of_other_formulas": [{"formula": "Ta2Nb3Mo4", "space_group": "P-3m1", "share_of_atoms": 0.562, "formation_energy_eV_per_atom": -0.156, "structure_is_by_analogy": true}, {"formula": "TaW2", "space_group": "I4/mmm", "share_of_atoms": 0.375, "formation_energy_eV_per_atom": -0.119, "structure_is_from": "OQMD"}, {"formula": "Nb", "share_of_atoms": 0.062}], "energy_above_that_mixture_meV_per_atom": 19}, "measured": ["Measured on WNbMoTa (bcc, Im-3m): density 13.75 g/cm³ (as-cast, near-equiatomic).", "Measured on Nb25Mo25Ta25W25 (bcc, Im-3m): density 13.7 g/cm³."], "notes_on_the_results": {"notes": ["No lower state came from starting with parallel or opposed spins."]}, "run_times": {"relaxation_and_ground_state": ["The learned potential PET-MAD, first guess at the structure, which DFT may not use (4 atoms): 14 s on 4 vCPUs (AMD EPYC).", "r²SCAN single point, 7 runs: from 4 s (4 atoms, 5×5×5 k-mesh, spin-polarised) to 11 s (8 atoms, 256 k-points, spin-polarised, light settings) on 4 vCPUs, summing to 53 s.", "r²SCAN relaxation, 2 runs (4 atoms, 4 steps): 8 s (8×8×8 k-mesh) and 22 s (15×15×15 k-mesh) on 4 vCPUs.", "r²SCAN single point with band energies (4 atoms, 9×9×9 k-mesh, bands at 132 k-points): 6 s on 4 vCPUs (AMD EPYC).", "r²SCAN single point with density of states (4 atoms, 13×13×13 k-mesh): 12 s on 4 vCPUs (Intel Xeon).", "r²SCAN+SOC single point with density of states (4 atoms, 13×13×13 k-mesh): 18 s on 16 vCPUs (Intel Xeon).", "Together these used 12 vCPU-minutes."]}}